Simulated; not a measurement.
{"formula": "ZnSnF4", "space_group": "C2/c", "property": "relaxed structure and formation energy", "method": {"name": "r²SCAN", "program": "dft", "known_error": "On oxides and halides in our tests, it missed measured formation enthalpies by 0.07 eV per atom and volumes by 1% on average. Its competing phases and elements may have used any of our builds. Put on one zero, their energies agreed within 0.13 meV per atom in nine of ten, but about one magnetic run in fifty ended in another state."}, "notes": ["The values with spin–orbit coupling rest on a further run, with no atom moved. All the others leave it out.", "The hull is built from a list of measured and predicted phases of these elements, in the same method. Most of those were relaxed by a learned potential and then loosely by DFT, which in a few left the potential's cell as it was.", "A label such as F1 counts that element's sites, in the structure's order.", "The formation energy is relative to hcp Zn, grey Sn and F₂ molecules.", "The gap of a halide in r²SCAN is typically 25 to 35% too narrow, by our tests."], "structure": {"cell": {"a": 7.709, "b": 11.622, "c": 5.564, "beta": 124.48}, "sites": [["Zn", "4e", 0, 0.0474, 0.25], ["Sn", "4e", 0, 0.3399, 0.25], ["F", "8f", 0.1766, 0.0557, 0.6868], ["F", "8f", 0.1743, 0.1914, 0.2585]], "relaxed_in": "r²SCAN", "before_relaxation": {"source": "a calculated one from the Alexandria database", "space_group": "C2/c", "cell": {"a": 6.953, "b": 12.613, "c": 5.594, "beta": 117.75}, "sites": [["Zn", "4e", 0, 0.055, 0.25], ["Sn", "4e", 0, 0.3312, 0.25], ["F", "8f", 0.1808, 0.0513, 0.664], ["F", "8f", 0.2039, 0.1852, 0.2744]]}}, "values": {"formation_energy_eV_per_atom": -2.386, "energy_above_hull_meV_per_atom": 112, "cohesive_energy_eV_per_atom": 3.76, "band_gap_eV": 3.54, "gap_is_direct": false, "least_direct_gap_eV": 3.67, "density_g_per_cm3": 4.2, "volume_Å3_per_atom": 17.12, "magnetic_order": "none", "formation_energy_with_spin_orbit_eV_per_atom": -2.38, "band_gap_with_spin_orbit_eV": 3.52, "least_direct_gap_with_spin_orbit_eV": 3.65, "dimensions_of_bonding": 3, "is_polar": false, "nearest_neighbours_Å": {"Zn–F": 1.99, "Sn–F": 2.17}, "neighbours": {"Zn": "6 F (2 at 1.99, 2 at 2.01 and 2 at 2.13 Å) [ZnF₆ octahedron, angles 76 to 106°]", "Sn": "6 F (2 at 2.17, 2 at 2.48 and 2 at 2.61 Å, the nearest two 75° apart)", "F1": "2 Zn at 1.99 and 2.01 Å (97° apart) and 1 Sn at 2.61 Å", "F2": "1 Zn at 2.13 Å and 2 Sn at 2.17 and 2.48 Å"}, "shortest_distances_of_other_pairs_Å": {"Zn–Zn": 2.99, "Zn–Sn": 3.4, "Sn–Sn": 3.85}, "lowest_mixture_of_other_formulas": [{"formula": "ZnF2", "space_group": "P4_2/mnm", "share_of_atoms": 0.5, "formation_energy_eV_per_atom": -2.591, "structure_is_from": "the Materials Project"}, {"formula": "SnF2", "space_group": "Pbcn", "share_of_atoms": 0.5, "formation_energy_eV_per_atom": -2.406, "structure_is_from": "our own calculations"}], "energy_above_that_mixture_meV_per_atom": 112}, "notes_on_the_results": {"notes": ["DFT reaches this structure both by itself and after a learned potential has taken the relaxation's first steps. No distortion of lower symmetry was looked for, except any that an order of spins or orbitals brings, so the crystal may be unstable against one.", "Through its 6 F, Zn shares edges with 2 Zn and 3 Sn, and corners with 2 Sn. Through its 6 F, Sn shares edges with 3 Zn and 2 Sn, and corners with 2 Zn.", "Another structure of this formula, one from Alexandria in space group P-1, lies 93 meV per atom below the crystal. That structure has a formation energy of −2.479 eV per atom and 13.5 Å³ per atom, and is listed with 12 atoms in its primitive cell. On its own mesh of k-points, that structure's gap is 3.6 eV in r²SCAN.", "The SnF₂ in the mixture lies 4 meV per atom below a measured form, which is in space group C2/c (COD 1523455).", "No moments survive from a start with parallel spins.", "The band gap is indirect, from Γ to a point near k = (0.67, 0, −0.58). The least direct gap lies at a point near k = (0.52, 0.02, −0.52). Here k is in the reciprocal axes of the conventional cell."]}, "run_times": {"relaxation_and_ground_state": ["The learned potential PET-MAD, first guess at the structure, which DFT may not use (12 atoms): 13 s on 4 vCPUs (AMD EPYC).", "r²SCAN single point, 3 runs (12 atoms): from 8 s (36 k-points) to 16 s (48 k-points, spin-polarised) on 4 vCPUs (Intel Xeon), summing to 39 s.", "r²SCAN relaxation, 3 runs (12 atoms): from 12 s (36 k-points, 6 steps) to 23 s (45 k-points, 10 steps) on 4 vCPUs (Intel Xeon), summing to 52 s.", "r²SCAN relaxation (12 atoms, 192 k-points, 2 steps): 8 s on 16 vCPUs (AMD EPYC).", "r²SCAN single point with band energies (12 atoms, 54 k-points, bands at 90 k-points): 5 s on 16 vCPUs (AMD EPYC).", "r²SCAN single point with band energies, 2 runs (12 atoms, 54 k-points): 12 s (bands at 17 k-points) and 16 s (bands at 52 k-points) on 4 vCPUs (Intel Xeon).", "r²SCAN+SOC single point with band energies (12 atoms, 36 k-points, bands at 12 k-points): 6 s on 16 vCPUs (AMD EPYC).", "Together these used 14 vCPU-minutes."]}}